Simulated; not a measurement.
{"formula": "MgMn2F6", "space_group": "P4_2/mnm", "property": "lattice thermal conductivity", "of": {"temperature_K": 600}, "method": {"name": "the phonons' Boltzmann equation with three-phonon, four-phonon and isotope scattering but none by spins, and wave-like tunnelling between branches, on forces from r²SCAN+U", "program": "The DFT code, phono3py 4.13 and FourPhonon 1.3, with our own scripts for the force constants", "known_error": "In our tests near 300 K, some in PBEsol, crystals that were too anharmonic for this method or had imaginary modes came out at 0.3 to 4 times the measured value."}, "notes": ["The crystal is taken as perfectly ordered, and any mixing of its elements on one kind of site, as in a solid solution, would usually lower the conductivity, and greatly if their masses differ widely.", "The forces are those of the antiferromagnetic state that was calculated, at 0 K. Heat that the spins carry is left out, and so is their scattering of phonons. That scattering would lower the lattice's part, above all where the spins are disordered. In our test at 300 K, MnF₂, MnO and MnTe, and NiO and Fe₂O₃ with a U, came out at 0.7 to 1.4 times their measured conductivities, but Cr₂O₃ at 3.4 times.", "An element's sites are numbered in the order in which the structure lists them.", "Wavevectors q are in the reciprocal axes of the conventional cell.", "The remaining notes are on the crystal's structure and ground state.", "In our tests on five chlorides and bromides, the gap in r²SCAN with a U was up to 1.5 eV too narrow. We have tested no fluoride, whose gap may be several eV too narrow.", "r²SCAN+U can choose the wrong magnetic order, or give one to a crystal that really has none."], "caution": "Some of these results are doubtful; see the notes after them.", "values": {"conductivity_W_per_m_K": null}, "structure": {"cell": {"a": 4.803, "c": 9.665}, "sites": [["Mg", "2a", 0, 0, 0], ["Mn", "4e", 0, 0, 0.3338], ["F", "4f", 0.2934, 0.2934, 0], ["F", "8j", 0.3091, 0.3091, 0.3423]], "relaxed_in": "r²SCAN+U (U = 1.7 eV on Mn)", "starting_structure": "a guess, made by putting other elements into another crystal's structure, and relaxing or resizing it with learned potentials"}, "ground_state": {"method": "r²SCAN+U", "program": "dft", "energy_above_hull_meV_per_atom": 6, "magnetic_order": "antiferromagnetic"}, "notes_on_the_results": {"notes": ["The conductivity isn't settled, since in displacements as large as thermal motion's at 600 K the cubic forces are 31.3% of the harmonic ones, and we trust force constants of the lattice at rest only up to 30%. Its phonons' widths are on average 6.2% of their frequencies. The fitted force constants give no imaginary phonon.", "The solution itself came to 3.40 W/(m K), as a mean over directions. That and the figures below may be far off, and count as no values. In our tests, crystals that were too anharmonic mostly came out at 0.4 to 0.9 times their measured conductivities, but CuI at 4 times. The force constants were fitted to the forces in 66 randomly displaced supercells, with Born charges found by perturbation theory with PBEsol+U, on the crystal as relaxed in that, with a U of 3.9 eV on Mn.", "By direction, the solution came to 3.14 W/(m K) in the plane of a and b, and 3.92 along c.", "The heat capacity is 3.21 MJ/(m³ K). In displacements as large as classical thermal motion's, the cubic forces are 31% of the harmonic ones. The strongest bonds set that figure, which says little of a loosely held atom. Over all the modes, most of which carry little heat, the phonons' widths are on average 6.2% of their frequencies. Four-phonon collisions make 20% of the scattering of those that carry the heat.", "Half of the heat is carried by phonons below 76 cm⁻¹, and nine tenths below 209, in a spectrum that reaches 537. Half is carried by free paths of over 7.3 nm, in modes that hold 1.5% of the heat capacity. Half is carried by phonons that are faster than 3.0 km/s, and half by those that live longer than 2.2 ps. These medians follow whichever modes still carry the heat, so more scattering can raise them.", "By frequency, in steps of 50 cm⁻¹ from zero, the shares of the heat are 31, 34, 14, 7, 6 and 3%, with 4% above 300. By branch, counted from the lowest at each wavevector, the first 6 carry 26, 18, 15, 4, 3 and 2%, and the other 48 together 32%.", "These are the 8 modes with the largest shares of the heat on this mesh of 405 wavevectors, each with its number of equivalent wavevectors, its frequency, speed and lifetime, and their joint share: branch 3 at q = (0, 0, 1/5), ×2, 48 cm⁻¹, 6.9 km/s, 12 ps, 3.5%; branch 3 at q = (1/9, 0, 1/5), ×8, 64 cm⁻¹, 6.1 km/s, 3.9 ps, 3.2%; branch 1 at q = (1/9, 0, 1/5), ×8, 32 cm⁻¹, 3.0 km/s, 15 ps, 3.1%; branch 3 at q = (1/9, 0, 0), ×4, 43 cm⁻¹, 5.4 km/s, 7.5 ps, 3.0%; branch 1 at q = (1/9, 0, 0), ×4, 23 cm⁻¹, 3.0 km/s, 21 ps, 2.6%; branch 2 at q = (1/9, 0, 1/5), ×8, 41 cm⁻¹, 4.0 km/s, 5.4 ps, 1.9%; branch 1 at q = (2/9, 1/9, 1/5), ×16, 48 cm⁻¹, 3.5 km/s, 4.7 ps, 1.9%; branch 1 at q = (2/9, 1/9, 0), ×8, 48 cm⁻¹, 5.1 km/s, 4.1 ps, 1.9%. The modes nearest Γ also stand for the longer waves that the mesh misses, so their shares, and those of the lowest frequencies, depend on the mesh. The four-phonon rates are sampled at random, so the lifetime and share of a mode that is scattered mostly that way can be far off.", "It would be 20% higher without four-phonon scattering, the same with one isotope of each element, and the same by relaxation times. Tunnelling between modes gives 25% of it, or 0.84 W/(m K), which is left out of the shares of the heat above. Our own correction for the longest sound waves, which phono3py's mesh samples poorly, gives 8% of the conductivity. In grains of 100 nm, whose walls scatter every phonon, it is 3.03 W/(m K), or 89% as much. That includes 0.84 W/(m K) of tunnelling, which was calculated again with the walls' scattering added to the modes' widths. Of the heat in those grains, tunnelling aside, half is carried below 83 cm⁻¹ and nine tenths below 219, and the lowest three branches carry 53%. With tunnelling, the conductivity within such a grain is 2.83 W/(m K) along a, 2.83 along b and 3.43 along c. Tunnelling isn't calculated again for the mean values without four-phonon scattering and with one isotope of each element, but is held at 0.84 W/(m K).", "By the fitted force constants, the lowest optical mode at Γ is 58 cm⁻¹, moving the atoms mostly perpendicular to c, with 100% of its kinetic energy on F (65% on F2 and 35% on F1); and the lowest mode of the waves that double the cell, at Z, is 50 cm⁻¹, moving the atoms mostly perpendicular to c, with 49% of its kinetic energy on Mn and 42% on F (29% on F2 and 13% on F1). A mode can be low because its atoms are heavy, so these shares needn't show which atom is held most loosely.", "At 600 K its phonons are strongly damped. Heat then also shifts their frequencies, which is left out, and can change the value by a third or more.", "A separate calculation of its harmonic spectrum, by frozen waves, found no imaginary mode at its own wavevectors."]}, "run_times": {"this_property": ["Drawing of randomly displaced supercells: 2 s on 4 vCPUs (AMD EPYC).", "r²SCAN+U single point, 70 runs (spin-polarised): from 8 s (54 atoms, 2×2×2 k-mesh) to 47 s (90 atoms, 2×2×2 k-mesh) on 16 vCPUs (AMD EPYC), summing to 25 min.", "PBEsol+U single point, 2 runs (18 atoms, spin-polarised): 13 s (75 k-points) and 22 s (192 k-points) on 4 vCPUs (AMD EPYC).", "PBEsol+U relaxation (18 atoms, 75 k-points, spin-polarised, 4 steps): 11 s on 16 vCPUs (AMD EPYC).", "PBEsol+U single point with band energies, 3 runs (18 atoms, 192 k-points, spin-polarised): from 10 s (bands at 20 k-points) to 19 s (bands at 66 k-points) on 16 vCPUs (AMD EPYC), summing to 40 s.", "PBEsol+U DFPT permittivity and Born charges with their ground state (18 atoms, 75 k-points, further k-points of its own for the field's response, spin-polarised): 33 s on 16 vCPUs (AMD EPYC).", "phono3py and FourPhonon, phonon Boltzmann transport with three-phonon scattering and randomly sampled four-phonon processes, after a fit of force constants to given forces (18 atoms, 405 three-phonon q-points): 2.6 min on 16 vCPUs (AMD EPYC).", "Together these used 7.7 vCPU-hours."]}}